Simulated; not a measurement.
{"formula": "ZnAlPSe", "space_group": "R3m", "property": "second-order optical susceptibility", "method": {"name": "r²SCAN perturbation theory to third order, for the electrons at low frequency with the ions held", "program": "The DFT code, with our own scripts for the figures over directions", "known_error": "In our tests on 17 crystals with gaps over 1.5 eV in r²SCAN, a main entry was typically 15% from the one measured with infrared light and at worst 3 times it, in NaNO₂, and small entries were far rougher."}, "notes": ["The response has local fields but no excitons, and keeps r²SCAN's own gap, which is about 2.5 eV on its k-mesh, though a mesh can miss the band edges.", "d is half of χ⁽²⁾, in Voigt's notation with x along a and z along c. Symmetry, and Kleinman's at low frequency, gives the entries that aren't listed, and all change sign in the inverted crystal.", "A powder's d is Kurtz and Perry's root mean square over orientations, which ignores phase matching. The largest d is a size, without its sign.", "Miller's ratio is the powder's d over the cube of the mean linear susceptibility.", "The remaining notes are on the crystal's structure and ground state.", "The gap in r²SCAN is typically 20 to 30% too narrow, by our tests."], "structure": {"cell": {"a": 3.924, "c": 19.337}, "sites": [["Zn", "3a", 0, 0, 0], ["Al", "3a", 0, 0, 0.4908], ["P", "3a", 0, 0, 0.1207], ["Se", "3a", 0, 0, 0.617]], "relaxed_in": "r²SCAN", "starting_structure": "a calculated one, made by putting other elements into a structure from the Materials Project or the Crystallography Open Database and relaxing it with the learned potential PET-OMat"}, "values": {"powder_d_pm_per_V": 16.2, "largest_d_with_pump_and_harmonic_polarised_alike_pm_per_V": 22.3, "light_polarised_for_that_d": "at θ = 70° from z and φ = −30° from x", "d_pm_per_V": {"d33": 21.4, "d22": -15.0, "d31": -11.8}, "refractive_indices_for_light_polarised": {"across c": 2.603, "along c": 2.641}, "miller_ratio_pm_per_V": 0.081}, "ground_state": {"method": "r²SCAN", "program": "dft", "energy_above_hull_meV_per_atom": 9, "magnetic_order": "none"}, "run_times": {"this_property": ["r²SCAN DFPT Raman tensors and χ⁽²⁾ with their ground state (4 atoms, 6×6×6 k-mesh, 12×12×12 k-mesh for the density and further k-points of its own for the field's response): 82 s on 16 vCPUs (AMD EPYC)."]}}